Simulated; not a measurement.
{"formula": "K2BaRuO4", "space_group": "I-4m2", "property": "Bader charges", "method": {"name": "r²SCAN, with Bader's analysis of the density", "program": "our DFT code", "known_error": "In our tests on over 100 crystals, our DFT code's and VASP's mean charges of an element differed by 0.01 e in the median, and by about 0.3 e at most, in perchlorates, where our DFT code's match a calculation with all the electrons."}, "notes": ["A Bader charge is not an oxidation state: in a salt it's usually smaller, and in an alloy it also counts how the atoms share the space.", "Our own script averages the atoms' charges, and gives any maximum of the density on a bond between two like atoms of a non-metal or metalloid to those atoms.", "The remaining notes are on the crystal's structure and ground state.", "r²SCAN can choose the wrong magnetic order, or give one to a crystal that really has none."], "caution": "The crystal's structure or ground state is in some doubt; see the notes after the results.", "structure": {"cell": {"a": 6.279, "c": 7.07}, "sites": [["K", "2a", 0, 0, 0], ["K", "2c", 0, 0.5, 0.25], ["Ba", "2b", 0, 0, 0.5], ["Ru", "2d", 0, 0.5, 0.75], ["O", "8h", 0.2882, 0.7882, 0.25]], "relaxed_in": "r²SCAN", "starting_structure": "a calculated one from the Alexandria database"}, "values": {"mean_charges_e": {"K": 0.82, "Ba": 1.58, "Ru": 1.44, "O": -1.17}, "mean_basin_volumes_Å3": {"K": 18.0, "Ba": 24.2, "Ru": 18.2, "O": 15.2}}, "ground_state": {"method": "r²SCAN", "program": "our DFT code", "energy_above_hull_meV_per_atom": 52, "magnetic_order": "ferromagnetic"}, "notes_on_the_results": {"notes": ["The remaining notes are on the crystal's structure and ground state.", "Without a U, the gap in r²SCAN of a compound with moments on an open d shell can be several times too narrow.", "The ground state leaves out spin–orbit coupling, which is strong on Ru, and can change or remove the moments, and with them the order and any gap."]}, "run_times": {"this_property": ["Our DFT code, r²SCAN single point with Bader charges (8 atoms, 432 k-points, spin-polarised): 53 s on 4 vCPUs (Intel Xeon)."]}}